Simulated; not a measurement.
{"formula": "Sr3SbBO3", "space_group": "P6_3/mmc", "property": "point defect", "of": {"defect": "Sb on O's site"}, "method": {"name": "HSE06 supercell at one k-point, with the atoms held where r²SCAN left them after a search in PBEsol, and corrected for its size", "program": "VASP 6.6.1, with our DFT code for the band gap and the permittivities, our DFT code for the search for higher spins, and pydefect 0.10.1 for the correction"}, "notes": ["Charges from +3 to −1 were calculated, in a supercell of 64 atoms whose images lie 10.7 Å apart. There, at one mean-value k-point, away from Γ, VASP relaxed 15 defect structures with PBEsol, and then, with r²SCAN, the best at each charge that the defect held. A relaxation stops, often at its first step in the second functional, once it is predicted to gain under 4 meV more in the first or 8 meV in the second, and that gain is counted. One that runs out of steps may have up to 50 meV left. The size correction (after Kumagai and Oba) uses a static permittivity of 10.4 to 11.3 by axis.", "The remaining notes are on the crystal's structure and ground state.", "The gap in r²SCAN is typically 20 to 30% too narrow, by our tests.", "With spin–orbit coupling a gap in r²SCAN is usually too narrow, so it needn't be nearer the real one than the gap without."], "caution": "Some of these results are doubtful; see the notes after them.", "values": {"host_band_gap_eV": 2.93, "stable_charges": null, "transition_levels": [{"charges": "+3/+2", "above_valence_band_eV": null, "below_conduction_band_eV": null}, {"charges": "+2/+1", "above_valence_band_eV": null, "below_conduction_band_eV": null}, {"charges": "+1/0", "above_valence_band_eV": 1.85, "below_conduction_band_eV": 1.07}, {"charges": "0/-1", "above_valence_band_eV": 1.89, "below_conduction_band_eV": 1.03}]}, "structure": {"cell": {"a": 5.344, "c": 13.673}, "sites": [["Sr", "2b", 0, 0, 0.25], ["Sr", "4f", "1/3", "2/3", 0.6112], ["Sb", "2a", 0, 0, 0], ["B", "2c", "1/3", "2/3", 0.25], ["O", "6h", 0.4829, 0.9658, 0.25]], "relaxed_in": "r²SCAN", "starting_structure": "a calculated one, made by putting other elements into a structure from the Materials Project or the Crystallography Open Database and relaxing it with the learned potential PET-OMat"}, "ground_state": {"method": "r²SCAN", "program": "our DFT code", "energy_above_hull_meV_per_atom": 0, "magnetic_order": "none"}, "notes_on_the_results": {"notes": ["VASP then ran HSE06 on five of the defect's structures and on the perfect cell, with the atoms held. Those are the states that were stable in r²SCAN or might become so, and the hybrid hasn't tested any other charge. The valence-band top is the perfect cell's highest level, moved by r²SCAN's step from its k-point to the true top, and the gap of 2.9 eV is HSE06's by our DFT code. These values leave out spin–orbit coupling, which narrows the ground state's gap by 0.15 eV.", "The level (+1/0) lies 1.85 eV above the valence-band top and 1.07 eV below the conduction-band bottom. (0/−1) lies 1.89 eV above the valence-band top and 1.03 eV below the conduction-band bottom.", "At a charge of −1, it has 1 B at 2.15 Å and 1 Sr at 2.94 Å, where O had 1 B at 1.38 Å and 1 Sr at 2.55 Å, and lies 1.9 Å off the site. At a charge of 0, with one unpaired electron and 74% of the atoms' spin on three Sb, it has 1 B at 2.18 Å and 2 Sr at 2.98 to 3.14 Å, where O had 1 B at 1.38 Å and 1 Sr at 2.55 Å, and lies 2.0 Å off the site. At a charge of +1, it has 1 B at 2.25 Å and 2 Sr at 2.97 to 3.02 Å, where O had 1 B at 1.38 Å and 1 Sr at 2.55 Å, and lies 2.3 Å off the site. At a charge of +2, with one unpaired electron and 67% of the atoms' spin on three Sb, it has 1 B at 2.27 Å and 2 Sr at 3.01 to 3.05 Å, where O had 1 B at 1.38 Å and 1 Sr at 2.55 Å, and lies 2.4 Å off the site. At a charge of +3, it has 1 B at 2.31 Å and 2 Sr at 3.04 to 3.10 Å, where O had 1 B at 1.38 Å and 1 Sr at 2.55 Å, and lies 2.5 Å off the site.", "Where a closed shell's last filled and first empty orbitals lay close in energy and were at least partly localised, our DFT code relaxed it in r²SCAN both without spin and as a triplet. For the charge of +3, where they lay 0.67 eV apart, the triplet puts a hole into the valence band, and so isn't counted as a state of the defect; its total energy is 0.26 eV higher than the closed shell's. Our DFT code then ran HSE06 on both spins, each held at its own structure in r²SCAN. In HSE06 the triplet at +3 is 0.23 eV higher than the closed shell. At the closed shell's structure instead, the triplet lies 0.44 eV higher than the closed shell. No state with opposed spins and no net moment was sought.", "At a charge of 0, +1, +2 and +3 it has moved so far that it is really an interstitial beside a vacancy. Only the nearest neighbours are listed, so longer bonds may be left out.", "The charge 0 is stable by only 0.02 eV, which is within this method's error, so it may not be stable at all. In the study in r²SCAN, the last hole at a charge of +3 is bound hardly more deeply, if at all, than one that traps itself in the perfect crystal, which gains 0.32 eV with its self-interaction avoided. So it may belong or pass to the host, and that charge may not be stable. HSE06 often makes so wide a gap too narrow, by a few tenths of an eV or, in the widest, by over 2 eV, so levels may lie further from one edge or both than is given, and one just inside the true gap may be missed.", "With two or more holes, this defect may have a lower structure than the search found, since the atoms around it can then bond or move in more ways than were tried. So the values that this is likeliest to change aren't given, and the others are for the structures that were found."], "on_the_method": {"known_error": "This sort of defect wasn't checked systematically, but donors' levels deeper than 0.1 eV were 0.3 eV from measured ones on average, and anion vacancies' 0.5 eV."}}, "run_times": {"this_property": ["Our DFT code, r²SCAN single point (16 atoms, 50 k-points): 6 s on 4 vCPUs (AMD EPYC 9R45).", "Our DFT code, HSE06 single point with band energies (16 atoms, 50 k-points, bands at 3 k-points): 56 s on 16 vCPUs (AMD EPYC).", "Our DFT code, r²SCAN single point with band energies (16 atoms, 108 k-points, bands at 4 k-points): 11 s on 4 vCPUs (Intel Xeon Platinum 8375C).", "Our DFT code, r²SCAN DFPT Γ-point phonons, permittivity and Born charges with their ground state (16 atoms, 50 k-points, further k-points of its own for the field's response): 5.2 min on 4 vCPUs (Intel Xeon Platinum 8175M).", "pydefect, finite-size charge corrections, 23 runs: 2 to 3 s each on 4 vCPUs, summing to 49 s.", "Our DFT code, r²SCAN relaxation of a supercell's atoms, to compare its spins, 2 runs (64 atoms, 1 k-point): 2.1 min (2 steps) and 6.2 min (spin-polarised, 4 steps) on 4 vCPUs (Intel Xeon).", "Our DFT code, HSE06 single point of a supercell, to compare its spins, 3 runs (64 atoms, 1 k-point): from 7.5 min to 16 min (spin-polarised) on 4 vCPUs (Intel Xeon), summing to 40 min.", "Its runs, timed or not, include those on the perfect crystal, and the semilocal search for the defect's structures."]}}